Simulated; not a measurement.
{"series": "Responses to fields and strains: HfO2 with 2n Sc on cation sites and n anion vacancies, in a cell of 32 formula units, as a (001) film at -2% strain", "what_changes": "the number n", "about": "These values are gathered from the members' own records, and the series may have further members that aren't given here. A pair of members is compared in the methods that have both. The methods disagree on it if two put it in opposite orders, each by more than any stated margin, and it's otherwise too close to tell if one is within that margin. Signs are counted likewise. A percentage is null where the mean size is within the margin. Agreement between methods doesn't show that they're right.", "quantities": [{"quantity": "the polar phase's static permittivity normal to the film", "methods_and_checks": ["DFT, for one domain at 0 K, from structures that the learned potential PET-MAD proposed. Each functional has its own relaxations. Against measurements, the static permittivity of stress-free cells in r²SCAN+rVV10 had errors of −31 to +145% (8 values) in HfO2 and its alloys and −11 to +27% (6 values) in ZrO2 and its alloys."], "members": [{"member": "n = 0 (Hf32O64)", "r²SCAN+rVV10": 20.4, "r²SCAN": 20.9, "PBEsol": 21.3, "LDA": 20.2}, {"member": "n = 1 (Hf30Sc2O63)", "r²SCAN+rVV10": 21.0, "r²SCAN": 21.4, "PBEsol": 22.0, "LDA": 21.0}, {"member": "n = 2 (Hf28Sc4O62)", "r²SCAN+rVV10": 22.6, "r²SCAN": 23.5, "PBEsol": 24.0, "LDA": 22.6}], "agreement": {"margin": 0.2, "all methods": {"on_each_member's_sign": {"agree": 3, "disagree": 0}, "on_each_pair's_order": {"agree": 3, "disagree": 0}}, "r²SCAN against r²SCAN+rVV10": {"on_each_member's_sign": {"agree": 3, "disagree": 0}, "on_each_pair's_order": {"agree": 3, "disagree": 0}, "mean_difference": 0.6, "mean_absolute_difference_as_percent_of_the_mean_size": 2.8, "mean_absolute_difference_in_changes_between_members_as_percent_of_their_mean_size": 22.7}, "PBEsol against r²SCAN+rVV10": {"on_each_member's_sign": {"agree": 3, "disagree": 0}, "on_each_pair's_order": {"agree": 3, "disagree": 0}, "mean_difference": 1.1, "mean_absolute_difference_as_percent_of_the_mean_size": 5.2, "mean_absolute_difference_in_changes_between_members_as_percent_of_their_mean_size": 22.7}, "LDA against r²SCAN+rVV10": {"on_each_member's_sign": {"agree": 3, "disagree": 0}, "on_each_pair's_order": {"agree": 3, "disagree": 0}, "mean_difference": -0.0667, "mean_absolute_difference_as_percent_of_the_mean_size": 0.3, "mean_absolute_difference_in_changes_between_members_as_percent_of_their_mean_size": 9.1}}}, {"quantity": "the polar phase's e33, in C/m²", "methods_and_checks": ["DFT, for one domain at 0 K, from structures that the learned potential PET-MAD proposed. Each functional has its own relaxations. Signs are for an axis along the polarisation, as counted from the fluorite structure. This quantity wasn't checked against measurements in HfO2 or ZrO2."], "members": [{"member": "n = 0 (Hf32O64)", "r²SCAN+rVV10": -0.82, "r²SCAN": -0.65, "PBEsol": -0.75, "LDA": -0.92}, {"member": "n = 1 (Hf30Sc2O63)", "r²SCAN+rVV10": -0.69, "r²SCAN": -0.53, "PBEsol": -0.63, "LDA": -0.8}, {"member": "n = 2 (Hf28Sc4O62)", "r²SCAN": -0.45, "PBEsol": -0.5, "LDA": -0.62}]}, {"quantity": "the polar phase's d33 with its plane clamped, in pm/V", "methods_and_checks": ["DFT, for one domain at 0 K, from structures that the learned potential PET-MAD proposed. Each functional has its own relaxations. Signs are for an axis along the polarisation, as counted from the fluorite structure. This quantity wasn't checked against measurements in HfO2 or ZrO2."], "members": [{"member": "n = 0 (Hf32O64)", "r²SCAN+rVV10": -1.87, "r²SCAN": -1.47, "PBEsol": -1.77, "LDA": -2.09}, {"member": "n = 1 (Hf30Sc2O63)", "r²SCAN+rVV10": -1.57, "r²SCAN": -1.2, "PBEsol": -1.49, "LDA": -1.81}, {"member": "n = 2 (Hf28Sc4O62)", "r²SCAN": -1.05, "PBEsol": -1.23, "LDA": -1.45}]}, {"quantity": "the tetragonal phase's static permittivity normal to the film, with its fourfold axis along the film's normal", "methods_and_checks": ["DFT, for one domain at 0 K, from structures that the learned potential PET-MAD proposed. Each functional has its own relaxations. Against measurements, the static permittivity of stress-free cells in r²SCAN+rVV10 had errors of −31 to +145% (8 values) in HfO2 and its alloys and −11 to +27% (6 values) in ZrO2 and its alloys."], "members": [{"member": "n = 0 (Hf32O64)", "r²SCAN+rVV10": 16.5, "r²SCAN": 16.4, "PBEsol": 17.6, "LDA": 17.8}, {"member": "n = 2 (Hf28Sc4O62)", "note": "In r²SCAN+rVV10, r²SCAN and PBEsol the tetragonal cell has distorted with the cell's own period, and only 71% of the Hf and Zr that could have eight bonds keep them. That can halve its permittivity.", "r²SCAN+rVV10": 19.8, "r²SCAN": 19.6, "PBEsol": 21.1, "LDA": 21.5}], "agreement": {"margin": 0.2, "all methods": {"on_each_member's_sign": {"agree": 2, "disagree": 0}, "on_each_pair's_order": {"agree": 1, "disagree": 0}}, "r²SCAN against r²SCAN+rVV10": {"on_each_member's_sign": {"agree": 2, "disagree": 0}, "on_each_pair's_order": {"agree": 1, "disagree": 0}, "mean_difference": -0.15, "mean_absolute_difference_as_percent_of_the_mean_size": 0.8, "mean_absolute_difference_in_changes_between_members_as_percent_of_their_mean_size": 3.0}, "PBEsol against r²SCAN+rVV10": {"on_each_member's_sign": {"agree": 2, "disagree": 0}, "on_each_pair's_order": {"agree": 1, "disagree": 0}, "mean_difference": 1.2, "mean_absolute_difference_as_percent_of_the_mean_size": 6.6, "mean_absolute_difference_in_changes_between_members_as_percent_of_their_mean_size": 6.1}, "LDA against r²SCAN+rVV10": {"on_each_member's_sign": {"agree": 2, "disagree": 0}, "on_each_pair's_order": {"agree": 1, "disagree": 0}, "mean_difference": 1.5, "mean_absolute_difference_as_percent_of_the_mean_size": 8.3, "mean_absolute_difference_in_changes_between_members_as_percent_of_their_mean_size": 12.1}}}, {"quantity": "the monoclinic phase's static permittivity normal to the film, with its long axis (when stress-free) along the film's normal and its twofold axis in the film's plane", "methods_and_checks": ["DFT, for one domain at 0 K, from structures that the learned potential PET-MAD proposed. Each functional has its own relaxations. Against measurements, the static permittivity of stress-free cells in r²SCAN+rVV10 had errors of −31 to +145% (8 values) in HfO2 and its alloys and −11 to +27% (6 values) in ZrO2 and its alloys."], "members": [{"member": "n = 0 (Hf32O64)", "r²SCAN+rVV10": 14.3, "r²SCAN": 14.5, "PBEsol": 14.9, "LDA": 14.2}, {"member": "n = 1 (Hf30Sc2O63)", "r²SCAN+rVV10": 14.4, "r²SCAN": 14.7, "PBEsol": 15.0, "LDA": 14.4}, {"member": "n = 2 (Hf28Sc4O62)", "r²SCAN+rVV10": 14.6, "r²SCAN": 14.9, "PBEsol": 15.3, "LDA": 14.5}], "agreement": {"margin": 0.2, "all methods": {"on_each_member's_sign": {"agree": 3, "disagree": 0}, "on_each_pair's_order": {"agree": 1, "disagree": 0, "too_close_to_tell": 2}}, "r²SCAN against r²SCAN+rVV10": {"on_each_member's_sign": {"agree": 3, "disagree": 0}, "on_each_pair's_order": {"agree": 1, "disagree": 0, "too_close_to_tell": 2}, "mean_difference": 0.267, "mean_absolute_difference_as_percent_of_the_mean_size": 1.8, "mean_absolute_difference_in_changes_between_members_as_percent_of_their_mean_size": null}, "PBEsol against r²SCAN+rVV10": {"on_each_member's_sign": {"agree": 3, "disagree": 0}, "on_each_pair's_order": {"agree": 1, "disagree": 0, "too_close_to_tell": 2}, "mean_difference": 0.633, "mean_absolute_difference_as_percent_of_the_mean_size": 4.4, "mean_absolute_difference_in_changes_between_members_as_percent_of_their_mean_size": null}, "LDA against r²SCAN+rVV10": {"on_each_member's_sign": {"agree": 3, "disagree": 0}, "on_each_pair's_order": {"agree": 1, "disagree": 0, "too_close_to_tell": 2}, "mean_difference": -0.0667, "mean_absolute_difference_as_percent_of_the_mean_size": 0.5, "mean_absolute_difference_in_changes_between_members_as_percent_of_their_mean_size": null}}}]}